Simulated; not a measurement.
{"series": "A free film of non-polar orthorhombic (Pbcn) Hf0.5Zr0.5O2 with (101) faces, 8 layers of cations thick, at its crystal's own lattice, with n × (H2O taken up) on each face of the cell", "what_changes": "the number n", "about": "These values are gathered from the members' own records, and the series may have further members that aren't given here. A pair of members is compared in the methods that have both. The methods disagree on it if two put it in opposite orders, each by more than any stated margin, and it's otherwise too close to tell if one is within that margin. Signs are counted likewise. A percentage is null where the mean size is within the margin. Agreement between methods doesn't show that they're right.", "quantities": [{"quantity": "the mean surface energy of its two faces, against free H2O at 0 K, in J/m²", "methods_and_checks": ["Single points, in VASP unless another code is named, on r²SCAN+rVV10 structures that the learned potential PET-MAD searched, at 0 K with static nuclei. One-shot HSE06 is HSE06's energy and levels on r²SCAN+rVV10's orbitals, without self-consistency. r²SCAN+rVV10's adsorption energies of water, with no vibrations, against 10 heats measured on oxides' powders: 39% off on average (our mark is 25%), and 10 are too large in size; the changes between them are 59% off (mark 50%), and 26 of 33 go the right way. This missed our marks. r²SCAN+rVV10's adsorption energies of water and ammonia, with no vibrations, against 6 from thermal desorption off single faces of TiO2 and MgO: 24% off on average (our mark is 25%), and 5 are too large in size; the changes between them are 40% off (mark 50%), and 6 of 6 go the right way. This met our marks. r²SCAN+rVV10's surface energies with water, against 7 measured on powders: 62% off on average (our mark is 25%), and 0 are too large in size; the changes between them are 92% off (mark 50%), and 13 of 17 go the right way. This missed our marks. A search with twice the effort, from another seed, found a lower form, by over 0.02 J/m², in 3 of 34 films with an ending or moved ions that keep their phase. The largest gain was 0.09 J/m², or 8% of their mean surface energy. The records give the forms so found, but a film with no such start may have missed as much."], "members": [{"member": "n = 2", "note": "A film that we count as having left this phase is 0.03 J/m² lower in r²SCAN+rVV10. The bare film that its change counts from is only metastable, 0.20 J/m² over one that has left the phase, in r²SCAN+rVV10.", "r²SCAN+rVV10": 0.383, "r²SCAN": 0.279, "PBEsol": 0.24, "LDA": 0.168, "one-shot HSE06": 0.308}, {"member": "n = 3", "note": "The bare film that its change counts from is only metastable, 0.20 J/m² over one that has left the phase, in r²SCAN+rVV10.", "r²SCAN+rVV10": -0.059, "r²SCAN": -0.112, "PBEsol": -0.148, "LDA": -0.377, "one-shot HSE06": -0.036}], "agreement": {"margin": 0.02, "all methods": {"on_each_member's_sign": {"agree": 2, "disagree": 0}, "on_each_pair's_order": {"agree": 1, "disagree": 0}}, "r²SCAN against r²SCAN+rVV10": {"on_each_member's_sign": {"agree": 2, "disagree": 0}, "on_each_pair's_order": {"agree": 1, "disagree": 0}, "mean_difference": -0.0785, "mean_absolute_difference_as_percent_of_the_mean_size": 35.5, "mean_absolute_difference_in_changes_between_members_as_percent_of_their_mean_size": 11.5}, "PBEsol against r²SCAN+rVV10": {"on_each_member's_sign": {"agree": 2, "disagree": 0}, "on_each_pair's_order": {"agree": 1, "disagree": 0}, "mean_difference": -0.116, "mean_absolute_difference_as_percent_of_the_mean_size": 52.5, "mean_absolute_difference_in_changes_between_members_as_percent_of_their_mean_size": 12.2}, "LDA against r²SCAN+rVV10": {"on_each_member's_sign": {"agree": 2, "disagree": 0}, "on_each_pair's_order": {"agree": 1, "disagree": 0}, "mean_difference": -0.267, "mean_absolute_difference_as_percent_of_the_mean_size": 120.6, "mean_absolute_difference_in_changes_between_members_as_percent_of_their_mean_size": 23.3}, "one-shot HSE06 against r²SCAN+rVV10": {"on_each_member's_sign": {"agree": 2, "disagree": 0}, "on_each_pair's_order": {"agree": 1, "disagree": 0}, "mean_difference": -0.026, "mean_absolute_difference_as_percent_of_the_mean_size": 22.2, "mean_absolute_difference_in_changes_between_members_as_percent_of_their_mean_size": 22.2}}}, {"quantity": "the film's energy over the compound's usual crystal, against free H2O at 0 K, in meV per cation", "methods_and_checks": ["Single points, in VASP unless another code is named, on r²SCAN+rVV10 structures that the learned potential PET-MAD searched, at 0 K with static nuclei. One-shot HSE06 is HSE06's energy and levels on r²SCAN+rVV10's orbitals, without self-consistency. r²SCAN+rVV10's adsorption energies of water, with no vibrations, against 10 heats measured on oxides' powders: 39% off on average (our mark is 25%), and 10 are too large in size; the changes between them are 59% off (mark 50%), and 26 of 33 go the right way. This missed our marks. r²SCAN+rVV10's adsorption energies of water and ammonia, with no vibrations, against 6 from thermal desorption off single faces of TiO2 and MgO: 24% off on average (our mark is 25%), and 5 are too large in size; the changes between them are 40% off (mark 50%), and 6 of 6 go the right way. This met our marks. r²SCAN+rVV10's surface energies with water, against 7 measured on powders: 62% off on average (our mark is 25%), and 0 are too large in size; the changes between them are 92% off (mark 50%), and 13 of 17 go the right way. This missed our marks. A search with twice the effort, from another seed, found a lower form, by over 0.02 J/m², in 3 of 34 films with an ending or moved ions that keep their phase. The largest gain was 0.09 J/m², or 8% of their mean surface energy. The records give the forms so found, but a film with no such start may have missed as much."], "members": [{"member": "n = 2", "note": "A film that we count as having left this phase is 0.03 J/m² lower in r²SCAN+rVV10. The bare film that its change counts from is only metastable, 0.20 J/m² over one that has left the phase, in r²SCAN+rVV10.", "r²SCAN+rVV10": 254.3, "r²SCAN": 196.5, "PBEsol": 222.7, "LDA": 248.0, "one-shot HSE06": 180.4}, {"member": "n = 3", "note": "The bare film that its change counts from is only metastable, 0.20 J/m² over one that has left the phase, in r²SCAN+rVV10.", "r²SCAN+rVV10": 113.0, "r²SCAN": 71.5, "PBEsol": 98.9, "LDA": 74.0, "one-shot HSE06": 70.8}], "agreement": {"margin": 3.0, "all methods": {"on_each_member's_sign": {"agree": 2, "disagree": 0}, "on_each_pair's_order": {"agree": 1, "disagree": 0}}, "r²SCAN against r²SCAN+rVV10": {"on_each_member's_sign": {"agree": 2, "disagree": 0}, "on_each_pair's_order": {"agree": 1, "disagree": 0}, "mean_difference": -49.7, "mean_absolute_difference_as_percent_of_the_mean_size": 27.0, "mean_absolute_difference_in_changes_between_members_as_percent_of_their_mean_size": 11.5}, "PBEsol against r²SCAN+rVV10": {"on_each_member's_sign": {"agree": 2, "disagree": 0}, "on_each_pair's_order": {"agree": 1, "disagree": 0}, "mean_difference": -22.9, "mean_absolute_difference_as_percent_of_the_mean_size": 12.4, "mean_absolute_difference_in_changes_between_members_as_percent_of_their_mean_size": 12.4}, "LDA against r²SCAN+rVV10": {"on_each_member's_sign": {"agree": 2, "disagree": 0}, "on_each_pair's_order": {"agree": 1, "disagree": 0}, "mean_difference": -22.7, "mean_absolute_difference_as_percent_of_the_mean_size": 12.3, "mean_absolute_difference_in_changes_between_members_as_percent_of_their_mean_size": 23.1}, "one-shot HSE06 against r²SCAN+rVV10": {"on_each_member's_sign": {"agree": 2, "disagree": 0}, "on_each_pair's_order": {"agree": 1, "disagree": 0}, "mean_difference": -58.1, "mean_absolute_difference_as_percent_of_the_mean_size": 31.6, "mean_absolute_difference_in_changes_between_members_as_percent_of_their_mean_size": 22.4}}}, {"quantity": "the film's gap, in eV", "methods_and_checks": ["Single points, in VASP unless another code is named, on r²SCAN+rVV10 structures that the learned potential PET-MAD searched, at 0 K with static nuclei. One-shot HSE06 is HSE06's energy and levels on r²SCAN+rVV10's orbitals, without self-consistency. The crystals' ionisation energies in HSE06, one-shot or self-consistent, against 9 from photoemission on oxides and GaN: 7% off on average (our mark is 10%), and 3 are too large in size; the changes between them are 71% off (mark 50%), and 24 of 27 go the right way. This missed our marks. A search with twice the effort, from another seed, found a lower form, by over 0.02 J/m², in 3 of 34 films with an ending or moved ions that keep their phase. The largest gain was 0.09 J/m², or 8% of their mean surface energy. The records give the forms so found, but a film with no such start may have missed as much. With hydrogen on the faces, the levels depend on which of several nearly tied arrangements is lowest. In 33 of our first 94 watered films with several forms, those within 0.1 eV of each other differed by over 0.5 eV in the vacuum's step, and by up to 1.9 eV, or 30% of an ionisation energy. One-shot gaps are wider than self-consistent ones by 10% in TiO2, 32% in CeO2, and within 5% of them in our other compounds that had both."], "members": [{"member": "n = 2", "note": "A film that we count as having left this phase is 0.03 J/m² lower in r²SCAN+rVV10. The bare film that its change counts from is only metastable, 0.20 J/m² over one that has left the phase, in r²SCAN+rVV10.", "r²SCAN+rVV10": 5.06, "one-shot HSE06": 6.33}, {"member": "n = 3", "note": "The bare film that its change counts from is only metastable, 0.20 J/m² over one that has left the phase, in r²SCAN+rVV10.", "r²SCAN+rVV10": 5.01, "one-shot HSE06": 6.27}], "agreement": {"margin": 0.05, "one-shot HSE06 against r²SCAN+rVV10": {"on_each_member's_sign": {"agree": 2, "disagree": 0}, "on_each_pair's_order": {"agree": 0, "disagree": 0, "too_close_to_tell": 1}, "mean_difference": 1.27, "mean_absolute_difference_as_percent_of_the_mean_size": 25.1, "mean_absolute_difference_in_changes_between_members_as_percent_of_their_mean_size": null}}}, {"quantity": "the crystal's ionisation energy through the film's faces, as their mean, in eV", "methods_and_checks": ["Single points, in VASP unless another code is named, on r²SCAN+rVV10 structures that the learned potential PET-MAD searched, at 0 K with static nuclei. One-shot HSE06 is HSE06's energy and levels on r²SCAN+rVV10's orbitals, without self-consistency. The crystals' ionisation energies in HSE06, one-shot or self-consistent, against 9 from photoemission on oxides and GaN: 7% off on average (our mark is 10%), and 3 are too large in size; the changes between them are 71% off (mark 50%), and 24 of 27 go the right way. This missed our marks. A search with twice the effort, from another seed, found a lower form, by over 0.02 J/m², in 3 of 34 films with an ending or moved ions that keep their phase. The largest gain was 0.09 J/m², or 8% of their mean surface energy. The records give the forms so found, but a film with no such start may have missed as much. With hydrogen on the faces, the levels depend on which of several nearly tied arrangements is lowest. In 33 of our first 94 watered films with several forms, those within 0.1 eV of each other differed by over 0.5 eV in the vacuum's step, and by up to 1.9 eV, or 30% of an ionisation energy. One-shot gaps are wider than self-consistent ones by 10% in TiO2, 32% in CeO2, and within 5% of them in our other compounds that had both."], "members": [{"member": "n = 2", "note": "A film that we count as having left this phase is 0.03 J/m² lower in r²SCAN+rVV10. The bare film that its change counts from is only metastable, 0.20 J/m² over one that has left the phase, in r²SCAN+rVV10.", "r²SCAN+rVV10": 6.97, "one-shot HSE06": 7.72}, {"member": "n = 3", "note": "The bare film that its change counts from is only metastable, 0.20 J/m² over one that has left the phase, in r²SCAN+rVV10.", "r²SCAN+rVV10": 6.34, "one-shot HSE06": 7.1}], "agreement": {"margin": 0.05, "one-shot HSE06 against r²SCAN+rVV10": {"on_each_member's_sign": {"agree": 2, "disagree": 0}, "on_each_pair's_order": {"agree": 1, "disagree": 0}, "mean_difference": 0.755, "mean_absolute_difference_as_percent_of_the_mean_size": 11.3, "mean_absolute_difference_in_changes_between_members_as_percent_of_their_mean_size": 1.6}}}, {"quantity": "the energy of the change from the bare film, against free H2O at 0 K, in eV for each (H2O taken up)", "methods_and_checks": ["Single points, in VASP unless another code is named, on r²SCAN+rVV10 structures that the learned potential PET-MAD searched, at 0 K with static nuclei. One-shot HSE06 is HSE06's energy and levels on r²SCAN+rVV10's orbitals, without self-consistency. r²SCAN+rVV10's adsorption energies of water, with no vibrations, against 10 heats measured on oxides' powders: 39% off on average (our mark is 25%), and 10 are too large in size; the changes between them are 59% off (mark 50%), and 26 of 33 go the right way. This missed our marks. r²SCAN+rVV10's adsorption energies of water and ammonia, with no vibrations, against 6 from thermal desorption off single faces of TiO2 and MgO: 24% off on average (our mark is 25%), and 5 are too large in size; the changes between them are 40% off (mark 50%), and 6 of 6 go the right way. This met our marks. r²SCAN+rVV10's surface energies with water, against 7 measured on powders: 62% off on average (our mark is 25%), and 0 are too large in size; the changes between them are 92% off (mark 50%), and 13 of 17 go the right way. This missed our marks. A search with twice the effort, from another seed, found a lower form, by over 0.02 J/m², in 3 of 34 films with an ending or moved ions that keep their phase. The largest gain was 0.09 J/m², or 8% of their mean surface energy. The records give the forms so found, but a film with no such start may have missed as much."], "members": [{"member": "n = 2", "note": "A film that we count as having left this phase is 0.03 J/m² lower in r²SCAN+rVV10. The bare film that its change counts from is only metastable, 0.20 J/m² over one that has left the phase, in r²SCAN+rVV10.", "r²SCAN+rVV10": -1.772, "r²SCAN": -1.662, "PBEsol": -1.515, "LDA": -1.826, "one-shot HSE06": -1.551}, {"member": "n = 3", "note": "The bare film that its change counts from is only metastable, 0.20 J/m² over one that has left the phase, in r²SCAN+rVV10.", "r²SCAN+rVV10": -1.558, "r²SCAN": -1.441, "PBEsol": -1.34, "LDA": -1.682, "one-shot HSE06": -1.327}], "agreement": {"margin": 0.03, "all methods": {"on_each_member's_sign": {"agree": 2, "disagree": 0}, "on_each_pair's_order": {"agree": 1, "disagree": 0}}, "r²SCAN against r²SCAN+rVV10": {"on_each_member's_sign": {"agree": 2, "disagree": 0}, "on_each_pair's_order": {"agree": 1, "disagree": 0}, "mean_difference": 0.114, "mean_absolute_difference_as_percent_of_the_mean_size": 6.8, "mean_absolute_difference_in_changes_between_members_as_percent_of_their_mean_size": 3.3}, "PBEsol against r²SCAN+rVV10": {"on_each_member's_sign": {"agree": 2, "disagree": 0}, "on_each_pair's_order": {"agree": 1, "disagree": 0}, "mean_difference": 0.238, "mean_absolute_difference_as_percent_of_the_mean_size": 14.3, "mean_absolute_difference_in_changes_between_members_as_percent_of_their_mean_size": 18.2}, "LDA against r²SCAN+rVV10": {"on_each_member's_sign": {"agree": 2, "disagree": 0}, "on_each_pair's_order": {"agree": 1, "disagree": 0}, "mean_difference": -0.089, "mean_absolute_difference_as_percent_of_the_mean_size": 5.3, "mean_absolute_difference_in_changes_between_members_as_percent_of_their_mean_size": 32.7}, "one-shot HSE06 against r²SCAN+rVV10": {"on_each_member's_sign": {"agree": 2, "disagree": 0}, "on_each_pair's_order": {"agree": 1, "disagree": 0}, "mean_difference": 0.226, "mean_absolute_difference_as_percent_of_the_mean_size": 13.6, "mean_absolute_difference_in_changes_between_members_as_percent_of_their_mean_size": 4.7}}}, {"quantity": "the mean surface stress, in N/m", "methods_and_checks": ["Single points, in VASP unless another code is named, on r²SCAN+rVV10 structures that the learned potential PET-MAD searched, at 0 K with static nuclei. One-shot HSE06 is HSE06's energy and levels on r²SCAN+rVV10's orbitals, without self-consistency. It hasn't been checked against measurements. A search with twice the effort, from another seed, found a lower form, by over 0.02 J/m², in 3 of 34 films with an ending or moved ions that keep their phase. The largest gain was 0.09 J/m², or 8% of their mean surface energy. The records give the forms so found, but a film with no such start may have missed as much."], "members": [{"member": "n = 2", "note": "A film that we count as having left this phase is 0.03 J/m² lower in r²SCAN+rVV10. The bare film that its change counts from is only metastable, 0.20 J/m² over one that has left the phase, in r²SCAN+rVV10.", "r²SCAN+rVV10": 2.02}, {"member": "n = 3", "note": "The bare film that its change counts from is only metastable, 0.20 J/m² over one that has left the phase, in r²SCAN+rVV10.", "r²SCAN+rVV10": 0.44}]}]}